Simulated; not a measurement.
{"formula": "Ba4Ge3S9Cl2", "space_group": "P6_3", "property": "relaxed structure and formation energy", "method": {"name": "r²SCAN+rVV10", "program": "dft", "known_error": "On compounds with a large volume per atom in our tests, it missed measured formation enthalpies by 0.06 eV per atom and volumes by 1.7% on average. Its competing phases and elements may have used any of our builds. Put on one zero, their energies agreed within 0.13 meV per atom in nine of ten, but about one magnetic run in fifty ended in another state."}, "notes": ["A learned potential took the relaxation's first steps, and DFT finished it. No distortion of lower symmetry was looked for, except any that an order of spins or orbitals brings, so the crystal may be unstable against one.", "The hull is built from a list of measured and predicted phases of these elements, in the same method. Most of those were relaxed by a learned potential and then loosely by DFT, which in a few left the potential's cell as it was.", "A label such as Ba1 counts that element's sites, in the structure's order.", "Our list of phases has no other structure of this formula, so none was compared.", "The gap in r²SCAN+rVV10 is typically 20 to 30% too narrow, by our tests."], "values": {"formation_energy_eV_per_atom": -1.633, "energy_above_hull_meV_per_atom": 0, "cohesive_energy_eV_per_atom": 4.49, "band_gap_eV": 3.05, "gap_is_direct": false, "least_direct_gap_eV": 3.1, "density_g_per_cm3": 3.74, "volume_Å3_per_atom": 27.78, "magnetic_order": "none", "dimensions_of_bonding": 3, "is_polar": true, "nearest_neighbours_Å": {"Ge–S": 2.16, "Ba–Cl": 2.96}, "neighbours": {"Ba1": "1 Cl at 3.12 Å and 6 S (3 at 3.17 and 3 at 3.18 Å) [3 more S at 4.06 Å]", "Ba2": "2 Cl at 2.96 and 3.07 Å and 7 S at 3.20 to 3.91 Å [1 more S at 4.47 Å]", "Ge": "4 S (1 at 2.16, 1 at 2.17 and 2 at 2.27 Å) [GeS₄ tetrahedron, angles 103 to 115°]", "S1": "1 Ge at 2.16 Å and 3 Ba (1 at 3.17, 1 at 3.20 and 1 at 3.54 Å)", "S2": "1 Ge at 2.17 Å and 4 Ba at 3.18 to 3.53 Å", "S3": "2 Ge at 2.27 Å (110° apart) and 2 Ba at 3.39 and 3.91 Å", "Cl1": "3 Ba at 2.96 Å", "Cl2": "4 Ba (3 at 3.07 and 1 at 3.12 Å)"}, "shortest_distances_of_other_pairs_Å": {"Ge–Ge": 3.72}, "lowest_mixture_of_other_formulas": [{"formula": "BaGeS3", "space_group": "P2_1/c", "share_of_atoms": 0.833, "formation_energy_eV_per_atom": -1.35, "structure_is_from": "the Materials Project"}, {"formula": "BaCl2", "space_group": "Pnma", "share_of_atoms": 0.167, "formation_energy_eV_per_atom": -3.03, "structure_is_from": "the Materials Project"}], "energy_above_that_mixture_meV_per_atom": -2}, "measured": ["Measured at an unlisted temperature: a = 9.820 Å and c = 12.054 Å (Liu et al., Dalton Transactions, 2017; COD 7041862). The relaxed volume is 0.6% smaller. In the measured cell, the relaxed fractional coordinates put every atom within 0.14 Å of its measured place.", "Measured: band gap 2.91 eV (hexagonal).", "Measured: volume 27.96 Å³/atom (293 K, diffraction)."], "structure": {"cell": {"a": 9.787, "c": 12.058}, "sites": [["Ba", "2b", "1/3", "2/3", 0], ["Ba", "6c", 0.076, 0.3294, 0.6836], ["Ge", "6c", 0.1154, 0.4459, 0.3524], ["S", "6c", 0.0707, 0.7535, 0.9393], ["S", "6c", 0.0863, 0.4241, 0.1738], ["S", "6c", 0.1147, 0.6635, 0.4164], ["Cl", "2a", 0, 0, 0.2196], ["Cl", "2b", "1/3", "2/3", 0.7411]], "relaxed_in": "r²SCAN+rVV10", "before_relaxation": {"source": "a measured one from the Crystallography Open Database", "space_group": "P6_3", "cell": {"a": 9.82, "c": 12.054}, "sites": [["Ba", "2b", "1/3", "2/3", 0], ["Ba", "6c", 0.0785, 0.329, 0.6831], ["Ge", "6c", 0.1159, 0.4481, 0.3511], ["S", "6c", 0.0699, 0.7499, 0.9385], ["S", "6c", 0.0866, 0.4256, 0.173], ["S", "6c", 0.1166, 0.6652, 0.4149], ["Cl", "2a", 0, 0, 0.2071], ["Cl", "2b", "1/3", "2/3", 0.7396]]}}, "notes_on_the_results": {"notes": ["Through its 6 S and 1 Cl, Ba1 shares faces with 3 Ba, edges with 3 Ba, and corners with 3 Ba and 6 Ge. Through its 7 S and 2 Cl, Ba2 shares a face with 1 Ba, edges with 5 Ba and 4 Ge, and corners with 7 Ba and 1 Ge. Through its 4 S, Ge shares edges with 4 Ba, and corners with 3 Ba and 2 Ge (Ge–S–Ge 110°).", "The formation energy is relative to bcc Ba, diamond Ge, orthorhombic S₈ and Cl₂ molecules.", "The relaxed crystal is itself among the listed phases, and the Materials Project or the COD lists a sample in its space group.", "No moments survive from a start with parallel spins.", "The band gap is indirect, from M to Γ. The least direct gap lies at Γ."]}, "run_times": {"relaxation_and_ground_state": ["The learned potential PET-MAD, first guess at the structure, which DFT may not use (36 atoms): 14 s on 4 vCPUs (AMD EPYC).", "r²SCAN+rVV10 single point, 2 runs (36 atoms): 17 s (48 k-points) and 47 s (18 k-points, spin-polarised) on 16 vCPUs (Intel Xeon).", "r²SCAN+rVV10 relaxation (36 atoms, 18 k-points, 7 steps): 23 s on 16 vCPUs (AMD EPYC).", "r²SCAN+rVV10 single point with band energies, 2 runs (36 atoms, 18 k-points): 48 s (bands at 36 k-points) and 51 s (bands at 26 k-points) on 16 vCPUs.", "Together these used 51 vCPU-minutes."]}}